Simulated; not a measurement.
{"formula": "FeAsS", "space_group": "Pmn2_1", "property": "altermagnetism and spin splitting", "method": {"name": "r²SCAN", "program": "The DFT code and BoltzTraP2 26.3.1", "known_error": "Its classing of a given order agreed with a second analysis for all 137 antiferromagnets in our tests, and r²SCAN overstated the largest splitting by 40% in the one metal that we set against photoemission (Yang et al., arXiv:2405.12575)."}, "notes": ["These values belong to the calculated collinear order, which may well not be the real one, and another order would have others.", "The remaining notes are on the crystal's structure and ground state.", "r²SCAN can give a metal moments that are too large, or that the real one lacks, and can choose the wrong order."], "caution": "Some of these results are doubtful; see the notes after them.", "values": {"is_altermagnet": true, "largest_spin_moment_within_a_sphere_μB": 1.06, "wave_type": "d", "mean_splitting_in_the_top_1_eV_of_filled_states_eV": 0.079, "mean_splitting_in_the_bottom_1_eV_of_empty_states_eV": 0.066, "largest_splitting_in_those_filled_states_eV": 0.412, "largest_spin_polarisation_of_a_current_percent": 18, "is_clearly_below_other_sorts_of_order": false, "best_other_order_less_best_altermagnet_meV_per_magnetic_atom": 3.3}, "structure": {"cell": {"a": 3.229, "b": 4.806, "c": 5.677}, "sites": [["Fe", "2a", 0, 0.2329, 0], ["As", "2a", 0, 0.442, 0.3687], ["S", "2a", 0, 0.0644, 0.6298]], "relaxed_in": "r²SCAN", "starting_structure": "a calculated one from the Open Quantum Materials Database"}, "ground_state": {"method": "r²SCAN", "program": "dft", "energy_above_hull_meV_per_atom": 17, "magnetic_order": "antiferromagnetic"}, "notes_on_the_results": {"notes": ["In the calculated order, spins are parallel out to 3.23 Å, and opposed in all of the Fe–Fe pairs at 3.96 Å and in all at 4.15 Å. The real crystal's pattern can be another.", "It is an altermagnet, of d-wave type. No translation or inversion takes one spin's atoms to the other's, but a twofold screw rotation does. So the two spins' bands are split, with a sign that changes across two surfaces through Γ. Of the orders that were searched, the best that isn't an altermagnet lies within 4 meV per Fe of it, which is too close to rank. That compares the best order of each sort on the structure and k-points of the search's rougher runs, and so leaves out what each gains by relaxing. An order that alternates from cell to cell is no altermagnet. For each of the 7 distinct ways to double the cell, the one that is most like this order was also run, with no atom moved from this order's own relaxed structure. The lowest of those, which alternates across the (001) planes, lies 4.3 meV per Fe higher. The energy that is given for the best other order counts the lowest of the doubled cells too.", "The splittings leave out spin–orbit coupling, and are between each band and the same band of the other spin at its k-point. A mean splitting is over a mesh of 1,009 k-points that is skewed to keep off the planes where symmetry allows no splitting. The largest splitting found in the top 1 eV of the filled states is 0.41 eV, between −0.75 and −0.33 eV from the Fermi level, at a point near k = (0.16, 0.3, 0.27). Bands are paired in order of energy, which understates a splitting where they cross. By BoltzTraP2, at 300 K and with one relaxation time for both spins, a current is polarised by up to 18%, one way roughly along [0 3 2] and the other way roughly along [0 3 −2]. Here k is in the reciprocal axes of the conventional cell.", "The remaining notes are on the crystal's structure and ground state.", "Another structure of this formula, a measured one (COD 9016639) in space group P2_1/c, lies 12 meV per atom below the crystal.", "The ground state's bands, in r²SCAN, touch or overlap only slightly, and that functional can close a real gap."]}, "run_times": {"this_property": ["r²SCAN single point with band energies (6 atoms, 1,008 k-points, bands at 504 k-points, spin-polarised): 85 s on 16 vCPUs (Intel Xeon).", "BoltzTraP2, band interpolation and Boltzmann transport for one spin (6 atoms, 4 bands, 2,254 irreducible k-points): 44 s on 16 vCPUs (AMD EPYC).", "r²SCAN single point, 2 runs (spin-polarised): 45 s (12 atoms, 240 k-points) and 47 s (6 atoms, 480 k-points) on 4 vCPUs (Intel Xeon).", "r²SCAN single point, 6 runs (12 atoms, 240 k-points, spin-polarised): 16 to 26 s each on 16 vCPUs (Intel Xeon), summing to 2.1 min.", "Together these used 74 vCPU-minutes."]}}